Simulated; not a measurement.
{"material": "amorphous Si₀.₉Mg₀.₁O₁.₉ on Si", "family": "amorphous insulators on silicon, germanium and other cubic channels", "design": {"channel": "Si", "host": "Si", "guest": "Mg", "share": 0.1, "nitrogen": 0}, "what": "one periodic stack of amorphous Si₀.₉Mg₀.₁O₁.₉ and Si(001), with two interfaces", "formula": "Mg4O100Si128", "method": "A stack is periodic, with two abrupt interfaces on Si(001), and has no native oxide, interlayer, hydrogen or fixed charge. The insulator has just enough extra anions to take the electrons of the faces' cut bonds. The insulator was melted and quenched between the faces by the learned potential PET-MAD, with every mass set to 25 u, under restraints that keep the channel whole, its back bonds free of anions, the anions apart and the film unpolarised. Then r²SCAN relaxed it for up to about eight steps at one k-point, with the channel's inner planes held, and lined up the two sides by the potentials at their atoms. The insulator's edges are medians over 6 cells of the glass alone, which PET-MAD quenched and r²SCAN relaxed. They are from PBE0 with 1/ε∞ of exact exchange, in one snapshot of PET-MAD's zero-point and 300 K vibrations. The channel's edges are HSE06's at r²SCAN's lattice, with the valence edge raised as spin–orbit coupling raises r²SCAN's. The code is our DFT code, but for the channel's lattice and spin–orbit shift and the glass's ε∞, which are VASP's.", "check_against_measurements": {"summary": "This method failed its check, against internal photoemission from one group on 12 channels and photoemission from seven groups on silicon. Between channels, a change in the insulator's conduction edge over the channel's valence edge was 0.68 eV off (root mean square), where 0.5 was allowed and predicting no change gives 0.70. A change of insulator was 0.69 eV off for electrons, against 0.64, and 0.87 for holes, against 0.92. Without silica, both were about twice as far off as predicting no change. Against internal photoemission, the conduction edges of insulators other than silica lay 0.5 eV too low on silicon, on average, and 0.5 eV too high on germanium. Barriers for holes were 0.7 eV too high on average, and Al₂O₃'s and HfO₂'s on silicon 0.9 to 2.3 eV too high. Nine of the alloy channels weren't compared, SiGe among them. The channel's gap, which the barrier for electrons subtracts, is unchecked, as are the density, the permittivity and the bonds.", "properties": {}}, "caveats": ["The potential feels no long-range field, and it sets where the ions near the interface end up, and so the interface's dipole. Melting eight pairs again in r²SCAN moved their mean barriers by up to 0.7 eV, and the standard errors leave that out.", "A stack has a gap if r²SCAN gives it over 0.3 eV at its one k-point. The others are averaged in, and the mean is unsound if they are the majority.", "By our own rule, a cell is partly crystallised if its cations' strongest Bragg peak is over half a perfect crystal's. Glassy ones have 0.15 to 0.4 of it, and some lie between.", "The hybrid's gaps of these glasses can miss those of real films by about 2 eV either way. Silica's is 9.9 eV against a measured 8.9 (Afanas'ev and Stesmans, 2000)."], "against_photoemission": "This very pair wasn't compared. In the check's SiO₂ on Si, the insulator's conduction edge over the channel's valence edge is 0.11 eV below the median of 3 series of measurements (whose values span 0.2 eV), and the barrier for holes is 1.13 eV above the median of 5 series of measurements (whose values span 0.5 eV). This design may miss by another amount.", "this_stack": {"electron_barrier_ev": 1.403, "hole_barrier_ev": 6.343, "r2scan_gap_at_one_k_point_ev": 0.856}, "mean_of_all_stacks": {"electron_barrier_ev": 2.209, "hole_barrier_ev": 5.541, "percent_with_a_gap": 90.0}, "partly_crystallised": false, "strongest_bragg_peak_of_the_cations": 0.292, "mean_atom_of_the_channel_faces": {"bonds_to_insulator_anions": 2.125, "bonds_to_insulator_cations": 0.062, "bonds_along_the_face": 0.0, "share_with_under_four_bonds": 0.0}, "largest_force_left_ev_angstrom": 0.127, "quench_ps": 13.8, "structure_from_learned_potential": {"lattice_angstrom": [[10.88, 0.0, 0.0], [0.0, 10.88, 0.0], [0.0, 0.0, 31.74]], "sites_fractional": [["Si", 0.0171, 0.0258, 0.4289], ["Si", 0.2188, 0.2421, 0.4328], ["Si", 0.9778, 0.4943, 0.4173], ["Si", 0.2835, 0.787, 0.4326], ["Si", 0.5035, 0.984, 0.4252], ["Si", 0.7957, 0.265, 0.4306], ["Si", 0.5255, 0.5091, 0.4238], ["Si", 0.7209, 0.7265, 0.4274], ["Si", 0.1285, 0.3789, 0.3837], ["Si", 0.3775, 0.1336, 0.3915], ["Si", 0.1296, 0.8799, 0.3894], ["Si", 0.3744, 0.6266, 0.3889], ["Si", 0.6365, 0.3641, 0.3867], ["Si", 0.8836, 0.1248, 0.3829], ["Si", 0.6267, 0.8695, 0.3811], ["Si", 0.8649, 0.6346, 0.3808], ["Si", 0.0034, 0.2536, 0.341], ["Si", 0.254, 0.0052, 0.3453], ["Si", 0.0047, 0.7561, 0.3438], ["Si", 0.2539, 0.5045, 0.3433], ["Si", 0.5005, 0.2494, 0.3446], ["Si", 0.7523, 0.0008, 0.3422], ["Si", 0.4956, 0.7468, 0.3419], ["Si", 0.7482, 0.4971, 0.3414], ["Si", 0.125, 0.125, 0.2999], ["Si", 0.375, 0.375, 0.2999], ["Si", 0.125, 0.625, 0.2999], ["Si", 0.375, 0.875, 0.2999], ["Si", 0.625, 0.125, 0.2999], ["Si", 0.875, 0.375, 0.2999], ["Si", 0.625, 0.625, 0.2999], ["Si", 0.875, 0.875, 0.2999], ["Si", 0.0, 0.0, 0.2571], ["Si", 0.25, 0.25, 0.2571], ["Si", 0.0, 0.5, 0.2571], ["Si", 0.25, 0.75, 0.2571], ["Si", 0.5, 0.0, 0.2571], ["Si", 0.75, 0.25, 0.2571], ["Si", 0.5, 0.5, 0.2571], ["Si", 0.75, 0.75, 0.2571], ["Si", 0.125, 0.375, 0.2142], ["Si", 0.375, 0.125, 0.2142], ["Si", 0.125, 0.875, 0.2142], ["Si", 0.375, 0.625, 0.2142], ["Si", 0.625, 0.375, 0.2142], ["Si", 0.875, 0.125, 0.2142], ["Si", 0.625, 0.875, 0.2142], ["Si", 0.875, 0.625, 0.2142], ["Si", 0.0, 0.25, 0.1714], ["Si", 0.25, 0.0, 0.1714], ["Si", 0.0, 0.75, 0.1714], ["Si", 0.25, 0.5, 0.1714], ["Si", 0.5, 0.25, 0.1714], ["Si", 0.75, 0.0, 0.1714], ["Si", 0.5, 0.75, 0.1714], ["Si", 0.75, 0.5, 0.1714], ["Si", 0.125, 0.125, 0.1285], ["Si", 0.375, 0.375, 0.1285], ["Si", 0.125, 0.625, 0.1285], ["Si", 0.375, 0.875, 0.1285], ["Si", 0.625, 0.125, 0.1285], ["Si", 0.875, 0.375, 0.1285], ["Si", 0.625, 0.625, 0.1285], ["Si", 0.875, 0.875, 0.1285], ["Si", 0.0065, 0.9872, 0.0865], ["Si", 0.2537, 0.2498, 0.0861], ["Si", 0.0037, 0.4978, 0.0862], ["Si", 0.2555, 0.7445, 0.0819], ["Si", 0.5, 0.0011, 0.0818], ["Si", 0.7525, 0.2439, 0.0851], ["Si", 0.5041, 0.4968, 0.0849], ["Si", 0.7483, 0.7488, 0.0857], ["Si", 0.1334, 0.3777, 0.0442], ["Si", 0.3712, 0.1322, 0.0384], ["Si", 0.121, 0.8643, 0.0377], ["Si", 0.3786, 0.6101, 0.0391], ["Si", 0.6202, 0.3605, 0.0434], ["Si", 0.8729, 0.102, 0.0457], ["Si", 0.6216, 0.8651, 0.0397], ["Si", 0.8701, 0.6137, 0.0447], ["Si", 0.0198, 0.2207, 0.0129], ["Si", 0.2229, 0.0229, 0.9991], ["Si", 0.9612, 0.7535, 0.9985], ["Si", 0.2504, 0.4732, 0.9884], ["Si", 0.4187, 0.2557, 0.9772], ["Si", 0.7661, 0.9658, 0.9971], ["Si", 0.5326, 0.7081, 0.996], ["Si", 0.7364, 0.4936, 0.0022], ["O", 0.4332, 0.6553, 0.7721], ["O", 0.3615, 0.4468, 0.5352], ["O", 0.0229, 0.5469, 0.6773], ["O", 0.9541, 0.6698, 0.5342], ["O", 0.2937, 0.4976, 0.6306], ["O", 0.9749, 0.2102, 0.5456], ["Si", 0.9731, 0.6809, 0.6646], ["Si", 0.4188, 0.3183, 0.7399], ["Si", 0.027, 0.2671, 0.6763], ["O", 0.4978, 0.7577, 0.9487], ["O", 0.2166, 0.934, 0.7151], ["O", 0.1341, 0.9467, 0.6373], ["O", 0.1708, 0.8288, 0.5622], ["Si", 0.7155, 0.6469, 0.696], ["O", 0.8053, 0.4618, 0.9522], ["O", 0.7529, 0.3595, 0.7606], ["O", 0.4962, 0.2437, 0.5186], ["Si", 0.1258, 0.676, 0.9351], ["O", 0.5591, 0.2167, 0.9673], ["Mg", 0.5152, 0.0707, 0.5197], ["O", 0.9802, 0.6629, 0.9523], ["O", 0.5754, 0.8692, 0.8792], ["Si", 0.6572, 0.9003, 0.8376], ["O", 0.5059, 0.2308, 0.7112], ["O", 0.0746, 0.056, 0.9072], ["Si", 0.5662, 0.1538, 0.8407], ["O", 0.3897, 0.0437, 0.6728], ["O", 0.6396, 0.5375, 0.8054], ["Si", 0.8187, 0.9518, 0.5768], ["O", 0.2191, 0.037, 0.7998], ["O", 0.7834, 0.0213, 0.6192], ["O", 0.4242, 0.1594, 0.8249], ["O", 0.2353, 0.7869, 0.793], ["O", 0.9626, 0.2991, 0.9004], ["O", 0.9708, 0.9375, 0.7012], ["O", 0.6391, 0.2818, 0.8285], ["Si", 0.3636, 0.9516, 0.7123], ["O", 0.8944, 0.3289, 0.6844], ["Si", 0.4929, 0.3864, 0.5123], ["O", 0.3466, 0.2271, 0.9325], ["O", 0.609, 0.4655, 0.5316], ["O", 0.3647, 0.4233, 0.7083], ["Si", 0.8633, 0.3257, 0.9374], ["O", 0.019, 0.5702, 0.4597], ["Si", 0.8648, 0.6835, 0.5749], ["O", 0.4669, 0.8276, 0.6176], ["Si", 0.2976, 0.3923, 0.6643], ["O", 0.4289, 0.8224, 0.6989], ["O", 0.0348, 0.901, 0.8195], ["O", 0.3358, 0.4341, 0.8861], ["Si", 0.5813, 0.6623, 0.7836], ["O", 0.3697, 0.9387, 0.5381], ["O", 0.5898, 0.9349, 0.554], ["O", 0.36, 0.2657, 0.6461], ["O", 0.9341, 0.9855, 0.4669], ["O", 0.8679, 0.459, 0.5132], ["Si", 0.1076, 0.9432, 0.5878], ["O", 0.0511, 0.2313, 0.6274], ["O", 0.1214, 0.4927, 0.5257], ["Si", 0.646, 0.15, 0.9337], ["Si", 0.0902, 0.2036, 0.5782], ["O", 0.6656, 0.6558, 0.8956], ["Si", 0.8407, 0.412, 0.7237], ["O", 0.7496, 0.2472, 0.9209], ["O", 0.1225, 0.1299, 0.4417], ["O", 0.3895, 0.4032, 0.983], ["Si", 0.9212, 0.999, 0.8201], ["O", 0.1171, 0.1282, 0.9892], ["O", 0.6233, 0.615, 0.4377], ["Si", 0.7521, 0.4468, 0.5465], ["Si", 0.4621, 0.1716, 0.6673], ["O", 0.1477, 0.3671, 0.6896], ["Si", 0.5356, 0.8136, 0.6634], ["Si", 0.2855, 0.6486, 0.7818], ["Si", 0.0426, 0.1834, 0.8818], ["O", 0.6328, 0.9217, 0.6726], ["O", 0.1744, 0.2526, 0.8751], ["O", 0.0925, 0.7544, 0.6801], ["Mg", 0.3619, 0.5698, 0.5824], ["O", 0.9575, 0.691, 0.6145], ["O", 0.3093, 0.2329, 0.7587], ["Si", 0.224, 0.3847, 0.5235], ["O", 0.1592, 0.0738, 0.5715], ["Si", 0.179, 0.9498, 0.9137], ["Si", 0.6987, 0.0488, 0.6596], ["Si", 0.914, 0.0594, 0.7224], ["Si", 0.9896, 0.5473, 0.5086], ["O", 0.5881, 0.0241, 0.4653], ["Si", 0.4749, 0.8588, 0.5682], ["O", 0.4211, 0.6661, 0.8771], ["O", 0.6218, 0.7862, 0.8071], ["O", 0.2377, 0.9119, 0.8681], ["O", 0.9641, 0.1284, 0.8419], ["Si", 0.0913, 0.5008, 0.7199], ["O", 0.9261, 0.2842, 0.9798], ["O", 0.7548, 0.5044, 0.6964], ["O", 0.7091, 0.0288, 0.954], ["O", 0.9724, 0.4552, 0.747], ["O", 0.2114, 0.6163, 0.9712], ["O", 0.619, 0.0325, 0.8171], ["Si", 0.1052, 0.8999, 0.6846], ["O", 0.2729, 0.9865, 0.9512], ["O", 0.8431, 0.7187, 0.6856], ["Mg", 0.763, 0.9602, 0.4805], ["O", 0.4727, 0.435, 0.4646], ["O", 0.966, 0.9416, 0.5758], ["O", 0.781, 0.8072, 0.5715], ["O", 0.5918, 0.1444, 0.6434], ["O", 0.7873, 0.0948, 0.6975], ["O", 0.1196, 0.8236, 0.931], ["O", 0.8553, 0.8496, 0.979], ["O", 0.2436, 0.768, 0.4836], ["O", 0.3961, 0.8845, 0.4398], ["O", 0.2348, 0.3146, 0.4789], ["O", 0.4131, 0.0121, 0.7553], ["O", 0.5036, 0.3843, 0.7728], ["Si", 0.2568, 0.3271, 0.9102], ["O", 0.1928, 0.2999, 0.5633], ["O", 0.2705, 0.5589, 0.8213], ["Si", 0.3415, 0.1093, 0.7867], ["O", 0.8074, 0.9226, 0.8413], ["O", 0.1741, 0.6225, 0.8906], ["Si", 0.6392, 0.3912, 0.7935], ["O", 0.7592, 0.3003, 0.5583], ["O", 0.7876, 0.0529, 0.538], ["O", 0.611, 0.6844, 0.6608], ["O", 0.654, 0.6814, 0.7395], ["O", 0.1947, 0.581, 0.7439], ["O", 0.7582, 0.7893, 0.4699], ["Si", 0.1836, 0.9044, 0.8204], ["Mg", 0.7916, 0.64, 0.9346], ["O", 0.395, 0.7274, 0.5507], ["O", 0.7962, 0.2159, 0.4806], ["O", 0.5729, 0.1268, 0.8903], ["O", 0.7779, 0.5603, 0.579], ["Si", 0.3055, 0.5727, 0.871], ["O", 0.6553, 0.6142, 0.9839], ["O", 0.0265, 0.1565, 0.7099], ["Si", 0.2823, 0.8166, 0.5293], ["Si", 0.5428, 0.7328, 0.8999], ["Si", 0.8334, 0.1984, 0.5302], ["O", 0.8887, 0.381, 0.4314], ["O", 0.1801, 0.3973, 0.9472], ["O", 0.8887, 0.0403, 0.7715]]}, "structure_after_r2scan": {"lattice_angstrom": [[10.88, 0.0, 0.0], [0.0, 10.88, 0.0], [0.0, 0.0, 31.74]], "sites_fractional": [["Si", 0.0186, 0.0296, 0.4303], ["Si", 0.2176, 0.2427, 0.4321], ["Si", 0.9774, 0.4935, 0.4178], ["Si", 0.2848, 0.7903, 0.4317], ["Si", 0.5008, 0.9856, 0.4255], ["Si", 0.7925, 0.2713, 0.4296], ["Si", 0.5271, 0.5148, 0.4247], ["Si", 0.7204, 0.7284, 0.4294], ["Si", 0.1275, 0.3795, 0.3838], ["Si", 0.3769, 0.1359, 0.3918], ["Si", 0.1287, 0.8818, 0.3902], ["Si", 0.3752, 0.6285, 0.3896], ["Si", 0.6353, 0.3695, 0.3869], ["Si", 0.8821, 0.1261, 0.3843], ["Si", 0.6258, 0.8699, 0.3823], ["Si", 0.864, 0.6356, 0.3826], ["Si", 0.0018, 0.2531, 0.3412], ["Si", 0.2538, 0.0055, 0.3453], ["Si", 0.0042, 0.7557, 0.3441], ["Si", 0.2546, 0.505, 0.3433], ["Si", 0.5015, 0.2509, 0.3446], ["Si", 0.7522, 0.0008, 0.3426], ["Si", 0.4965, 0.7477, 0.3419], ["Si", 0.7499, 0.4991, 0.3415], ["Si", 0.125, 0.125, 0.2999], ["Si", 0.375, 0.375, 0.2999], ["Si", 0.125, 0.625, 0.2999], ["Si", 0.375, 0.875, 0.2999], ["Si", 0.625, 0.125, 0.2999], ["Si", 0.875, 0.375, 0.2999], ["Si", 0.625, 0.625, 0.2999], ["Si", 0.875, 0.875, 0.2999], ["Si", 0.0, 0.0, 0.2571], ["Si", 0.25, 0.25, 0.2571], ["Si", 0.0, 0.5, 0.2571], ["Si", 0.25, 0.75, 0.2571], ["Si", 0.5, 0.0, 0.2571], ["Si", 0.75, 0.25, 0.2571], ["Si", 0.5, 0.5, 0.2571], ["Si", 0.75, 0.75, 0.2571], ["Si", 0.125, 0.375, 0.2142], ["Si", 0.375, 0.125, 0.2142], ["Si", 0.125, 0.875, 0.2142], ["Si", 0.375, 0.625, 0.2142], ["Si", 0.625, 0.375, 0.2142], ["Si", 0.875, 0.125, 0.2142], ["Si", 0.625, 0.875, 0.2142], ["Si", 0.875, 0.625, 0.2142], ["Si", 0.0, 0.25, 0.1714], ["Si", 0.25, 0.0, 0.1714], ["Si", 0.0, 0.75, 0.1714], ["Si", 0.25, 0.5, 0.1714], ["Si", 0.5, 0.25, 0.1714], ["Si", 0.75, 0.0, 0.1714], ["Si", 0.5, 0.75, 0.1714], ["Si", 0.75, 0.5, 0.1714], ["Si", 0.125, 0.125, 0.1285], ["Si", 0.375, 0.375, 0.1285], ["Si", 0.125, 0.625, 0.1285], ["Si", 0.375, 0.875, 0.1285], ["Si", 0.625, 0.125, 0.1285], ["Si", 0.875, 0.375, 0.1285], ["Si", 0.625, 0.625, 0.1285], ["Si", 0.875, 0.875, 0.1285], ["Si", 0.0037, 0.9885, 0.0865], ["Si", 0.2493, 0.253, 0.0862], ["Si", 0.0013, 0.4999, 0.087], ["Si", 0.254, 0.7457, 0.0826], ["Si", 0.4965, 0.0044, 0.0824], ["Si", 0.7486, 0.2496, 0.0859], ["Si", 0.5052, 0.4966, 0.0853], ["Si", 0.7454, 0.7515, 0.0864], ["Si", 0.1263, 0.38, 0.0444], ["Si", 0.3651, 0.1327, 0.0393], ["Si", 0.1182, 0.8632, 0.0382], ["Si", 0.375, 0.6104, 0.0402], ["Si", 0.607, 0.3509, 0.0425], ["Si", 0.8659, 0.1048, 0.0476], ["Si", 0.6167, 0.8684, 0.0408], ["Si", 0.8655, 0.6145, 0.0461], ["Si", 0.0122, 0.2218, 0.0149], ["Si", 0.2161, 0.0242, 0.0006], ["Si", 0.9549, 0.7568, 0.0013], ["Si", 0.247, 0.4838, 0.9923], ["Si", 0.4056, 0.2564, 0.979], ["Si", 0.7606, 0.9707, 0.9992], ["Si", 0.5274, 0.7111, 0.9984], ["Si", 0.7266, 0.4942, 0.007], ["O", 0.4261, 0.659, 0.7725], ["O", 0.3588, 0.4494, 0.5355], ["O", 0.018, 0.553, 0.6779], ["O", 0.9539, 0.6725, 0.5354], ["O", 0.2834, 0.5058, 0.6302], ["O", 0.9688, 0.2128, 0.544], ["Si", 0.9666, 0.6863, 0.665], ["Si", 0.4121, 0.3235, 0.7379], ["Si", 0.0197, 0.2727, 0.6739], ["O", 0.493, 0.7608, 0.9507], ["O", 0.2101, 0.9421, 0.7128], ["O", 0.1246, 0.9486, 0.6351], ["O", 0.1678, 0.8324, 0.5613], ["Si", 0.7097, 0.6532, 0.6965], ["O", 0.7968, 0.4637, 0.956], ["O", 0.7477, 0.3633, 0.7599], ["O", 0.4916, 0.2473, 0.5215], ["Si", 0.1186, 0.6832, 0.9369], ["O", 0.5407, 0.2068, 0.9661], ["Mg", 0.5183, 0.0755, 0.5189], ["O", 0.9736, 0.6682, 0.9547], ["O", 0.5716, 0.8727, 0.8802], ["Si", 0.6505, 0.9027, 0.8381], ["O", 0.4996, 0.2366, 0.7094], ["O", 0.0658, 0.0649, 0.9078], ["Si", 0.5594, 0.1552, 0.8399], ["O", 0.3841, 0.0512, 0.6712], ["O", 0.6322, 0.5391, 0.805], ["Si", 0.8084, 0.9538, 0.5744], ["O", 0.2135, 0.0421, 0.7988], ["O", 0.7789, 0.0233, 0.6179], ["O", 0.4177, 0.1627, 0.8237], ["O", 0.2288, 0.792, 0.7933], ["O", 0.947, 0.3037, 0.9011], ["O", 0.9657, 0.9449, 0.7004], ["O", 0.6318, 0.2828, 0.8267], ["Si", 0.3572, 0.9585, 0.7103], ["O", 0.888, 0.336, 0.6827], ["Si", 0.4904, 0.3889, 0.5122], ["O", 0.3282, 0.2322, 0.9346], ["O", 0.6072, 0.4667, 0.5319], ["O", 0.357, 0.4291, 0.707], ["Si", 0.8522, 0.3289, 0.9398], ["O", 0.0209, 0.5713, 0.4603], ["Si", 0.859, 0.6854, 0.5743], ["O", 0.4577, 0.8317, 0.6175], ["Si", 0.2908, 0.3986, 0.6627], ["O", 0.424, 0.8292, 0.6985], ["O", 0.0275, 0.9083, 0.8182], ["O", 0.3295, 0.4409, 0.888], ["Si", 0.5743, 0.6651, 0.7838], ["O", 0.3652, 0.9438, 0.5377], ["O", 0.5847, 0.9427, 0.5575], ["O", 0.3551, 0.2734, 0.6446], ["O", 0.9382, 0.994, 0.4702], ["O", 0.8691, 0.4626, 0.5149], ["Si", 0.0989, 0.9458, 0.5851], ["O", 0.0457, 0.2364, 0.6256], ["O", 0.1214, 0.4984, 0.5276], ["Si", 0.6364, 0.1494, 0.9342], ["Si", 0.0845, 0.2076, 0.5757], ["O", 0.6616, 0.6608, 0.8979], ["Si", 0.8351, 0.4162, 0.7227], ["O", 0.737, 0.2518, 0.9241], ["O", 0.1243, 0.1317, 0.4453], ["O", 0.3816, 0.4046, 0.9847], ["Si", 0.9144, 0.0068, 0.8191], ["O", 0.1106, 0.1297, 0.9916], ["O", 0.6235, 0.6171, 0.4428], ["Si", 0.75, 0.4489, 0.5461], ["Si", 0.457, 0.1785, 0.6651], ["O", 0.1409, 0.3714, 0.6886], ["Si", 0.5293, 0.8193, 0.6623], ["Si", 0.2785, 0.653, 0.7829], ["Si", 0.0321, 0.1924, 0.8825], ["O", 0.6262, 0.9277, 0.6719], ["O", 0.1612, 0.2667, 0.8767], ["O", 0.0858, 0.76, 0.6807], ["Mg", 0.3453, 0.5751, 0.58], ["O", 0.9471, 0.6952, 0.6154], ["O", 0.3035, 0.2382, 0.7574], ["Si", 0.2221, 0.3879, 0.5225], ["O", 0.1521, 0.077, 0.5705], ["Si", 0.1686, 0.9568, 0.9142], ["Si", 0.6933, 0.053, 0.6574], ["Si", 0.9072, 0.0664, 0.721], ["Si", 0.9899, 0.5513, 0.5087], ["O", 0.5876, 0.0267, 0.4655], ["Si", 0.4674, 0.8646, 0.5679], ["O", 0.4163, 0.672, 0.8785], ["O", 0.6148, 0.7866, 0.8085], ["O", 0.2275, 0.92, 0.8681], ["O", 0.9564, 0.1344, 0.842], ["Si", 0.0859, 0.5041, 0.7199], ["O", 0.92, 0.2814, 0.9804], ["O", 0.7481, 0.5104, 0.6968], ["O", 0.7036, 0.0309, 0.9553], ["O", 0.9666, 0.4572, 0.7465], ["O", 0.2041, 0.6279, 0.9737], ["O", 0.6086, 0.0323, 0.8164], ["Si", 0.0983, 0.9058, 0.6825], ["O", 0.2631, 0.9896, 0.9519], ["O", 0.8392, 0.7235, 0.6882], ["Mg", 0.7648, 0.967, 0.4756], ["O", 0.4715, 0.4369, 0.4649], ["O", 0.9569, 0.9428, 0.5744], ["O", 0.7733, 0.8077, 0.5718], ["O", 0.5871, 0.1503, 0.642], ["O", 0.7797, 0.0992, 0.6961], ["O", 0.1071, 0.8304, 0.9302], ["O", 0.8518, 0.8558, 0.9821], ["O", 0.2389, 0.7682, 0.4831], ["O", 0.395, 0.8883, 0.4438], ["O", 0.234, 0.319, 0.4784], ["O", 0.4062, 0.0175, 0.7537], ["O", 0.4977, 0.3878, 0.7711], ["Si", 0.245, 0.3381, 0.9127], ["O", 0.1892, 0.3034, 0.5627], ["O", 0.2648, 0.5663, 0.823], ["Si", 0.3352, 0.1144, 0.7852], ["O", 0.8005, 0.9292, 0.84], ["O", 0.1695, 0.6296, 0.8925], ["Si", 0.6324, 0.3933, 0.7923], ["O", 0.7581, 0.3031, 0.5592], ["O", 0.7794, 0.057, 0.5368], ["O", 0.606, 0.6908, 0.6613], ["O", 0.6476, 0.6862, 0.74], ["O", 0.1873, 0.5826, 0.7455], ["O", 0.7608, 0.7935, 0.4719], ["Si", 0.1761, 0.9108, 0.8202], ["Mg", 0.7843, 0.6403, 0.9385], ["O", 0.3903, 0.7324, 0.5508], ["O", 0.783, 0.2213, 0.4803], ["O", 0.5699, 0.1281, 0.8892], ["O", 0.7739, 0.5617, 0.5796], ["Si", 0.2996, 0.5792, 0.8729], ["O", 0.6471, 0.6152, 0.987], ["O", 0.0182, 0.1649, 0.7087], ["Si", 0.2786, 0.8214, 0.5275], ["Si", 0.5381, 0.7369, 0.902], ["Si", 0.8265, 0.2018, 0.5287], ["O", 0.8922, 0.381, 0.4358], ["O", 0.1718, 0.4121, 0.9492], ["O", 0.8836, 0.0495, 0.7703]]}, "definitions": "The barrier for holes is the channel's valence edge less the insulator's, and that for electrons is the insulator's conduction edge less the channel's. By our own rule, the glass's valence edge passes over one filled level for every 20 anions, which in oxides usually puts it 0.2 to 0.7 eV under the highest, and with nitrogen can put it further. Its conduction edge passes over up to as many empty levels that are spread over fewer than ten atoms.", "run_times": ["r²SCAN and HSE06 on the channel's crystal in our DFT code (8 atoms): 26 s on 16 vCPUs (Intel Xeon).", "melt, quench and vibrations of the glass with PET-MAD, 6 runs (116 atoms): 1,085 to 1,237 s each on 4 vCPUs (Intel Xeon).", "r²SCAN relaxation of the glass in our DFT code, 6 runs (116 atoms): 180 to 485 s each on 16 vCPUs (AMD EPYC, Intel Xeon).", "levels of the glass in our DFT code, once with HSE06 and twice with dielectric-dependent PBE0, 6 runs (116 atoms): 208 to 313 s each on 16 vCPUs (AMD EPYC).", "melt and quench of the insulator on the channel with PET-MAD, 10 runs (232 atoms): 788 to 1,539 s each on 16 vCPUs (AMD EPYC).", "r²SCAN relaxation of the stack in our DFT code, 10 runs (232 atoms): 114 to 284 s each on 16 vCPUs (AMD EPYC, Intel Xeon)."]}